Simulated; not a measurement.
{"subject": "Segregation of Si to the coincidence interface of Mo(110) with β-Si3N4(0001)", "series": ["Guests at the coincidence interface of Mo(110) with β-Si3N4(0001), in which the guest changes", "Si at the interfaces of Mo (bcc), in which the other material or the faces that meet changes"], "method": "Plane-wave PAW r²SCAN, at a cutoff of 510 eV, with no spin–orbit coupling, zero-point energy or entropy. The periodic cell has 202 sites and one guest for every 1.05 nm² of the interface, 7.7 Å from its images. Its size is fixed, and its second interface, whose atoms are held, is 13.0 Å away across the Mo. The learned potential PET-MAD proposed forms at the interface from 108 starts. r²SCAN relaxed 8 of those forms, mostly the likeliest to be lowest. The perfect crystal, in a cell of 128 sites, was searched likewise. The starts had the guest both on sites and in holes, and an atom that it replaces goes to the perfect crystal. A guest beside a vacancy wasn't tried, and a large one may lie lower there. Nor was it tried on the sites of the Si3N4 or inside that, where it may lie lower. Relaxations ran to 0.015 eV/Å, looser than the program's default, on 3 k-points with a Gaussian smearing of 0.25 eV. Each energy is a single point on 24 k-points, at a smearing of 0.15 eV, with a search for lower electronic states, extrapolated to no smearing. In those the program solves a few k-points and interpolates to the rest, which isn't its default, and the search's trials take a coarser mesh. The other cells' meshes are about as dense. The other methods are such single points on r²SCAN's lowest structures, scaled to their own volume of Mo: PBEsol (480 eV, lengths × 0.9932) and RPBE (480 eV, lengths × 1.008). Neighbours are an element's atoms up to 1.25 times as far as its nearest. A segregation energy is a form's energy less that of the guest's lowest form in the perfect crystal, so a negative one means that the interface binds it. Whether the guest would dissolve or precipitate isn't tested.", "known_errors": "In our tests on 6 cases at interfaces, twice the area moved the lowest segregation energy by 0.04 eV on average (8% of the mean size, and at most 0.11 eV), and the change in the work of separation by 0.07 eV on average (8% of the mean size, and at most 0.18 eV). Harder searches on other potentials found a form over 0.05 eV lower, in the bulk or at the interface, in none of 20 random cases, and on the faces in 4 of 20. None of those tests had a compound wire or SiO2. ", "lab_check": "Too few measurements could be compared to pass or fail our segregation energies at interfaces. Against the only one, a loosely measured enthalpy at Al's interface with Al₂O₃, r²SCAN bound the guest too weakly, by 57% of the measured size.", "clean_interface": {"method": "r²SCAN", "surface_cells_of_wire_and_partner": [15, 2], "angle_between_their_shortest_lattice_vectors_deg": 19.5, "wire_strain_percent": 0, "partner_principal_strains_percent": [3.6, 1.5], "wire_thickness_A": 13.0, "partner_thickness_A": 12.1, "wire_atoms_in_a_full_layer": 15, "wire_atoms_added_at_the_interface": 0, "wires_outer_layers": [{"atoms": 15, "spacing_from_the_partners_first_layer_A": 1.93}], "pairs_across_the_interface": {"Mo-N": {"shortest_A": 2.11, "within_2.7_A": {"pairs_per_nm2": 15.2, "mean_A": 2.3}}, "Mo-Si": {"shortest_A": 2.39, "within_3.18_A": {"pairs_per_nm2": 18.0, "mean_A": 2.68}}}, "work_of_separation_J_m2": 3.3, "parted_face": "The faces keep the interface's own arrangement or number of atoms, so they aren't both perfect.", "work_of_adhesion_against_a_perfect_face_J_m2": 3.16, "work_of_parting_one_layer_within_the_wire_J_m2": 5.85, "found_by": "learned potentials' searches over translations and the number of the wire's atoms, with the lowest forms relaxed in r²SCAN. The orientation and termination were chosen, and the interface was kept sharp."}, "in_the_perfect_crystal": [{"form": "in place of Mo", "r²SCAN": {"site_without_the_guest": {"neighbours": "14 Mo at a mean 2.91 Å", "Voronoi_volume_A3": 15.6}, "guest_to_neighbours_A": {"Mo": [2.73, 2.74, 2.74, 2.74, 2.74, 2.74, 2.74, 2.74, 3.11, 3.11, 3.11, 3.11, 3.11, 3.11]}, "guest_Voronoi_volume_A3": 15.6, "largest_move_of_the_host_A": 0.04, "guest_Bader_charge_e": -0.56}}], "at_the_interface": [{"form": "in place of Mo, 0.9 Å from the plane (the roomiest site)", "such_places_per_nm2": 0.95, "r²SCAN": {"site_without_the_guest": {"neighbours": "9 Mo at a mean 2.86 Å, 1 N at a mean 2.64 Å and 4 Si at a mean 3.57 Å", "Voronoi_volume_A3": 16.9}, "guest_off_that_site_A": 0.37, "guest_to_neighbours_A": {"Mo": [2.56, 2.57, 2.64, 2.66, 2.71, 2.72, 2.91, 3.03, 3.1], "N": [3.2, 3.53, 3.68, 3.92], "Si": [3.53, 3.92, 4.0, 4.19, 4.19]}, "guest_Voronoi_volume_A3": 17.2, "largest_move_of_the_host_A": 0.29, "guest_Bader_charge_e": -0.45, "segregation_energy_eV": -0.67}}, {"form": "in place of Mo, 1.1 Å from the plane", "such_places_per_nm2": 0.95, "r²SCAN": {"site_without_the_guest": {"neighbours": "1 Si at a mean 2.39 Å, 1 N at a mean 2.48 Å and 10 Mo at a mean 2.86 Å", "Voronoi_volume_A3": 15.3}, "guest_to_neighbours_A": {"Si": [2.44], "Mo": [2.5, 2.6, 2.61, 2.72, 2.76, 2.83, 2.86, 2.94, 2.99], "N": [2.89]}, "guest_Voronoi_volume_A3": 15.2, "largest_move_of_the_host_A": 0.27, "guest_Bader_charge_e": -0.44, "segregation_energy_eV": -0.58}}, {"form": "in place of Mo, 1.2 Å from the plane", "such_places_per_nm2": 0.95, "r²SCAN": {"site_without_the_guest": {"neighbours": "1 Si at a mean 2.48 Å, 9 Mo at a mean 2.79 Å and 5 N at a mean 3.40 Å", "Voronoi_volume_A3": 15.3}, "guest_to_neighbours_A": {"Si": [2.43], "Mo": [2.56, 2.59, 2.65, 2.7, 2.73, 2.75, 2.93, 3.04, 3.05], "N": [3.15, 3.21, 3.42, 3.45, 3.57]}, "guest_Voronoi_volume_A3": 15.2, "largest_move_of_the_host_A": 0.13, "guest_Bader_charge_e": -0.54, "segregation_energy_eV": -0.54}}, {"form": "in place of Mo, 0.9 Å from the plane", "such_places_per_nm2": 0.95, "r²SCAN": {"site_without_the_guest": {"neighbours": "1 N at a mean 2.41 Å, 10 Mo at a mean 2.90 Å and 1 Si at a mean 2.70 Å", "Voronoi_volume_A3": 15.9}, "guest_off_that_site_A": 0.35, "guest_to_neighbours_A": {"Mo": [2.54, 2.61, 2.7, 2.71, 2.71, 2.74, 2.89, 2.94, 3.0], "Si": [2.93], "N": [3.05, 3.44, 3.57]}, "guest_Voronoi_volume_A3": 16.2, "largest_move_of_the_host_A": 0.36, "guest_Bader_charge_e": -0.44, "segregation_energy_eV": -0.1}}, {"form": "in place of Mo, 3.2 Å from the plane", "such_places_per_nm2": 0.95, "r²SCAN": {"site_without_the_guest": {"neighbours": "14 Mo at a mean 2.89 Å", "Voronoi_volume_A3": 15.5}, "guest_to_neighbours_A": {"Mo": [2.68, 2.68, 2.69, 2.7, 2.71, 2.78, 2.82, 2.82, 2.95, 3.01, 3.06, 3.09, 3.1, 3.11]}, "guest_Voronoi_volume_A3": 15.3, "largest_move_of_the_host_A": 0.08, "guest_Bader_charge_e": -0.55, "segregation_energy_eV": -0.08}}, {"form": "in place of Mo, 3.2 Å from the plane", "such_places_per_nm2": 0.95, "r²SCAN": {"site_without_the_guest": {"neighbours": "14 Mo at a mean 2.90 Å", "Voronoi_volume_A3": 15.4}, "guest_to_neighbours_A": {"Mo": [2.64, 2.69, 2.7, 2.71, 2.74, 2.75, 2.77, 2.79, 3.04, 3.1, 3.1, 3.11, 3.11, 3.24]}, "guest_Voronoi_volume_A3": 15.4, "largest_move_of_the_host_A": 0.07, "guest_Bader_charge_e": -0.59, "segregation_energy_eV": 0.04}}, {"form": "in place of Mo, 0.8 Å from the plane (the tightest site)", "such_places_per_nm2": 0.95, "r²SCAN": {"site_without_the_guest": {"neighbours": "2 N at a mean 2.15 Å, 2 Si at a mean 2.77 Å and 9 Mo at a mean 2.90 Å", "Voronoi_volume_A3": 13.9}, "guest_off_that_site_A": 0.37, "guest_to_neighbours_A": {"N": [1.82, 1.86]}, "guest_Voronoi_volume_A3": 13.0, "largest_move_of_the_host_A": 0.31, "guest_Bader_charge_e": 1.14, "segregation_energy_eV": 1.08}}], "lowest_form": {"segregation_energy_eV": {"r²SCAN": -0.67, "PBEsol": -0.52, "RPBE": -0.69}, "agreement": "The methods agree on the sign. In r²SCAN, PBEsol and RPBE the interface binds the guest. They span 0.17 eV, or 25% of the largest."}, "cohesion": {"method": "The cell is parted between its two materials by 13 Å of vacuum, with a dipole correction, and relaxed. The change in the work of separation is the guest's energy on the faces less that in its lowest form at the interface (Rice and Wang's measure), so a positive one strengthens it and a negative one embrittles it. This is ideal brittle parting, with no plasticity, and it matters only as far as the guest gathers there. r²SCAN relaxed 4 of the potential's forms on the faces. The two materials stay joined at the cell's second interface.", "lab_check": "This sort missed its lab check, of the sign of a guest's effect on adhesion. With the guest in the lowest form that counted on either face, r²SCAN (in some cases r²SCAN+rVV10) had the right sign in 12 of 13 cases where it lowers a measured adhesion, and in 6 of 11 where it raises one (3 of 11 before we found values on oxides' faces unsound, and stopped counting them). With the guest kept on the wire's face those were 9 of 13 and 9 of 11. Most of the measurements are loose, and a bare face can be far more reactive than a real one.", "doubts": ["Some of these results are doubtful; see the notes after them."], "with_the_guest_on_the_face_of_the_wire": {"form": "in place of Mo, in the outermost plane of the face of Mo", "r²SCAN": {"site_without_the_guest": {"neighbours": "10 Mo at a mean 2.87 Å"}, "guest_to_neighbours_A": {"Mo": [2.7, 2.7, 2.71, 2.71, 2.72, 2.72, 3.06, 3.06, 3.08, 3.09]}, "largest_move_of_the_host_A": 0.07, "guest_Bader_charge_e": -0.61, "change_in_work_function_eV": -0.03, "segregation_energy_eV": -1.21}, "change_in_work_of_separation_eV_per_guest": {"r²SCAN": -0.54, "PBEsol": -0.59, "RPBE": -0.44}}, "with_the_guest_on_the_face_of_the_other_material": {"form": "added, 0.3 Å beneath the outermost plane of the face of Si3N4, though open to the vacuum", "r²SCAN": {"guest_to_neighbours_A": {"N": [1.73, 1.75, 1.88], "Si": [2.32, 2.56]}, "largest_move_of_the_host_A": 0.82, "guest_Bader_charge_e": 2.52, "change_in_work_function_eV": -0.21}}, "notes_on_the_results": {"doubts": ["So its faces are metastable, and the value of a guest that disturbs them is unsure by up to about 0.9 eV.", "The bare Si3N4 is rough and soft. "]}}, "structure": {"about": "The lowest form at the interface, relaxed in r²SCAN, in Å, from the guest outwards. The interface is normal to z.", "cell": [[0.0, 7.718, 0.0], [-13.643, 0.0, 0.0], [-1.589, -1.195, 25.086]], "atoms": "Si 0.00 0.00 0.00; Mo -2.56 0.08 0.13; Mo -0.93 -1.26 -2.03; Mo 0.92 1.35 -2.07; Mo 2.64 -0.01 0.30; Mo 0.85 -2.56 0.24; Mo -0.91 2.56 0.05; Mo 1.78 -1.20 -1.98; Mo -1.82 1.34 -2.02; Mo -1.79 -2.52 0.26; N 2.22 0.10 2.30; Mo 1.82 2.65 0.12; Si 0.15 2.73 2.23; N -2.54 0.16 2.45; N -0.21 -0.91 3.56; Si -1.31 0.42 3.67; N -0.40 -3.29 2.10; Si 1.54 -0.74 3.62; N -0.36 1.88 3.67; N 1.92 2.84 2.34; Si -3.19 -1.49 2.27; Si 3.15 1.54 2.30; Mo -0.01 0.08 -4.23; Mo -3.67 -1.19 -1.94; Mo 3.62 1.36 -1.96; Mo 3.63 -2.44 0.17; Mo -0.02 3.94 -2.02; Si -0.90 -2.53 3.58; Mo -3.58 2.68 0.21; Si -3.87 1.25 2.14; Si 2.57 -3.24 2.28; N 2.19 -2.36 3.71; Mo 0.91 -2.50 -4.23; Mo 2.73 0.08 -4.22; Mo -2.75 0.09 -4.21; Mo -2.77 -3.73 -1.97; Mo 4.51 -1.17 -2.00; Mo -0.93 2.67 -4.23; N -2.65 -2.34 3.68; Mo -4.59 1.39 -1.90; Mo 2.72 3.95 -1.97; Mo -1.84 -2.49 -4.22; Mo 1.82 2.67 -4.21; Mo -4.64 -2.59 0.42; Mo 4.55 2.76 0.32; Mo 5.38 0.19 0.34; Mo -5.43 0.14 0.35; N -4.89 -1.21 2.05; N 2.02 0.07 5.09; N -2.31 0.48 5.11; N 4.14 1.50 3.72; Si 0.25 2.70 5.09; N 4.31 -3.51 2.13; N -4.56 1.59 3.67; Mo 3.64 -2.47 -4.19; N -0.46 -3.40 5.04; Si 3.09 1.47 5.11; Mo -3.65 2.67 -4.18; N 2.01 2.88 5.09; N -4.87 3.53 1.81; Si -4.07 0.65 5.06; N -0.28 -0.95 6.50; Mo -0.92 -1.21 -6.44; Si 2.73 -3.23 5.11; Mo 0.91 1.38 -6.43; Mo -4.57 -2.47 -4.18; Si -1.32 0.47 6.53; Si -3.75 -2.37 5.02; Mo 4.55 2.67 -4.16; Si 1.49 -0.77 6.51; Mo 6.32 1.37 -1.86; Mo 6.30 -2.44 0.08; Mo -6.38 -1.18 -1.91; Mo 1.83 -1.21 -6.44; N 6.44 0.35 2.18; N -0.26 1.88 6.54; Mo -1.82 1.38 -6.44; Mo -5.46 0.11 -4.15; Mo 5.47 0.11 -4.16; Mo -6.37 2.79 0.48; N -4.80 -0.96 4.97; Mo 5.43 3.91 -1.99; Si 5.88 1.27 3.55; Mo -5.48 3.93 -1.93; Si -1.00 -2.56 6.46; Si -5.35 3.13 3.48; Si -6.64 -1.33 2.19; N 2.25 -2.36 6.54; Si 5.41 -3.44 3.52; N -2.77 -2.42 6.47; Mo -3.64 -1.17 -6.41; Mo 3.64 1.39 -6.39; Mo 0.01 3.95 -6.43; N 4.48 -3.40 5.03; N 6.49 -2.06 3.66; N 4.07 1.45 6.55; N -4.84 -3.75 4.96; N 6.53 2.91 3.38; Mo 4.56 -1.19 -6.40; Mo -4.55 1.40 -6.41; Mo 6.37 -2.46 -4.17; Mo 2.73 3.96 -6.44; Mo -2.74 3.96 -6.44; Mo -6.36 2.68 -4.17; N -4.58 1.50 6.50; N 6.35 0.45 5.03; N 2.00 0.07 7.95; N -2.33 0.51 7.96; Si -6.57 -1.17 5.04; Si 0.26 2.73 7.97; N -0.50 -3.40 7.90; Mo 0.00 0.05 -8.64; Si 3.07 1.48 7.99; N 2.02 2.90 8.01; Si 5.83 1.28 6.47; Si -5.34 3.09 6.42; Si -4.10 0.64 7.96; Mo 2.78 0.06 -8.57; Si 2.74 -3.21 7.98; Si -3.77 -2.39 7.90; Mo -6.35 -1.17 -6.40; Mo -0.90 2.65 -8.68; Mo 6.37 1.39 -6.39; Si 5.49 -3.40 6.46; Mo -2.73 0.12 -8.72; Mo 0.93 -2.50 -8.75; Mo -1.82 -2.47 -8.62; Mo 1.84 2.69 -8.63; Mo -5.45 3.97 -6.40; N -4.81 -0.97 7.92; Mo 5.47 3.97 -6.42; N -0.29 -0.91 9.41; Si -1.33 0.51 9.39; Si 1.49 -0.76 9.39; N -0.26 1.91 9.43; Si -1.01 -2.52 9.31; N 4.51 -3.38 7.91; Mo -3.64 2.68 -8.65; Mo 3.67 -2.46 -8.71; N -7.08 -1.99 6.49; N 2.24 -2.36 9.42; N -7.10 2.90 6.42; N -4.82 -3.81 7.89; N -2.77 -2.40 9.33; Mo -4.54 -2.41 -8.66; Mo 4.59 2.75 -8.60; N 6.31 0.42 7.91; Mo 5.49 0.11 -8.59; Mo -5.45 0.15 -8.64; N 4.06 1.47 9.42; Si -6.57 -1.17 7.94; N -4.62 1.46 9.41; Mo 0.87 1.20 -10.65; N 2.04 0.11 10.78; Mo 6.38 -2.42 -8.64; Mo -1.04 -1.28 -10.92; N -2.37 0.55 10.80; Si 5.82 1.26 9.36; Mo -1.80 1.48 -10.90; Mo 1.95 -1.16 -10.92; Si -5.34 3.06 9.33; Si 0.24 2.78 10.87; N -0.44 -3.35 10.72; Mo 3.66 1.41 -10.58; Si 5.49 -3.42 9.35; Si 3.10 1.49 10.92; N 2.01 2.89 11.01; Mo -3.70 -1.20 -10.93; Mo 0.05 3.99 -10.90; Mo 7.27 2.70 -8.64; Si 2.69 -3.20 10.90; Si -3.74 -2.39 10.80; Si -4.14 0.62 10.91; Mo -2.64 3.93 -10.78; Mo -4.52 1.51 -10.91; N -7.07 -2.03 9.37; Mo 2.67 3.74 -11.02; N -4.81 -1.00 10.90; Mo 4.66 -1.20 -10.95; N -7.11 2.88 9.36; N 4.46 -3.39 10.78; N -0.24 -0.82 12.28; Si -1.40 0.64 12.23; N -4.77 -3.82 10.75; Si 1.55 -0.64 12.27; Si -0.96 -2.48 12.11; N -0.40 2.08 12.32; N -2.66 -2.33 12.11; Mo 6.35 1.48 -10.83; N 2.09 -2.31 12.27; Mo -5.51 4.04 -10.72; Si -6.56 -1.24 10.86; Mo 5.41 3.95 -10.94; N -7.31 0.35 10.75; N 4.19 1.49 12.30; Mo 7.29 -0.95 -10.85; N -4.66 1.39 12.42; Si 5.92 1.20 12.19; Si -5.33 3.12 12.19; Si 5.47 -3.51 12.18; N -7.00 -2.18 12.26; N -7.06 2.83 12.11"}, "run_times": ["relaxations with the learned potential PET-MAD, which propose the guest's sites, 3 runs (128 to 202 atoms): 60 to 559 s each on 16 vCPUs (AMD EPYC, Intel Xeon).", "r²SCAN relaxation, 14 runs (128 to 203 atoms): 151 to 726 s each on 8 vCPUs (AMD EPYC, Intel Xeon).", "r²SCAN single point, with a search for lower electronic states, in the DFT code, 3 runs (128 to 202 atoms): 35 to 75 s each on one H200.", "r²SCAN single point, with a search for lower electronic states, in the DFT code, 8 runs (128 to 202 atoms): 518 to 1,426 s each on 16 vCPUs (AMD EPYC, Intel Xeon).", "PBEsol stresses of the perfect crystal, for its lattice, in the DFT code (1 atoms): 5 s on 16 vCPUs (AMD EPYC).", "PBEsol single point, with a search for lower electronic states, in the DFT code, 2 runs (128 atoms): 269 to 347 s each on 16 vCPUs (AMD EPYC, Intel Xeon).", "RPBE stresses of the perfect crystal, for its lattice, in the DFT code (1 atoms): 4 s on 16 vCPUs (AMD EPYC).", "RPBE single point, with a search for lower electronic states, in the DFT code, 2 runs (128 atoms): 164 to 321 s each on 16 vCPUs (AMD EPYC).", "r²SCAN single point, with a search for lower electronic states, in the DFT code, 2 runs (202 to 203 atoms): 48 to 77 s each on one H100.", "PBEsol single point, with a search for lower electronic states, in the DFT code, 2 runs (202 atoms): 23 to 34 s each on one H200.", "PBEsol single point, with a search for lower electronic states, in the DFT code, 3 runs (202 to 203 atoms): 24 to 35 s each on one H100.", "RPBE single point, with a search for lower electronic states, in the DFT code, 4 runs (202 atoms): 24 to 33 s each on one H200.", "r²SCAN relaxation, 3 runs (202 atoms): 18 to 35 s each on one H200.", "r²SCAN relaxation, 3 runs (202 to 203 atoms): 425 to 904 s each on 16 vCPUs (AMD EPYC, Intel Xeon).", "r²SCAN relaxation, 2 runs (202 to 203 atoms): 21 to 30 s each on one H100.", "RPBE single point, with a search for lower electronic states, in the DFT code (203 atoms): 33 s on one H100."]}